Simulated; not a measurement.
{"formula": "Ba2InTiTe5", "space_group": "Cmc2_1", "property": "orbital make-up of the electronic states", "method": {"name": "r²SCAN+rVV10, with Löwdin's projections of the states", "program": "our DFT code", "known_error": "In our tests on 61 crystals, our DFT code and VASP agreed within 0.05 eV on a centre and 1 point on a share nine times in ten, but another choice of orbitals often changes a share by 10 to 60% of itself, and typically moves a centre by 0.1 eV, or by 0.3 for an early metal's d and 0.7 for a metal's p."}, "notes": ["Our DFT code projects the states on free atoms' orbitals, made orthogonal by Löwdin's method, and our own script averages over energy, so counts and shares are approximate.", "A shell's centre is the mean energy of the middle 80% of its filled states, over all its element's atoms, and its marks are the means around their 10% and 90% points. Its count includes its share of the bonds, so a formally empty shell has one too.", "Energies are from the valence-band top, and states are counted down to −17 eV. A shell may have gaps between its marks, so its centre is a mean and needn't be a level. Weight in a distant band can pull a mark far out, and the centre too.", "The shares of the highest filled and the lowest empty state are means over any states that are degenerate with them. Those within 0.3 eV can differ, since a flatter band nearby can outweigh that state.", "The rest of the states lies in shells that aren't named, such as most elements' outer s, or in no orbital, as between the atoms. Most metals' empty p shells aren't projected on, so their neighbours' counts and shares take in part of that weight.", "The empty d shell of Ba is projected on for the shares, and not for the counts.", "The d shell of Ba is wide enough to take in part of the neighbours' states, so its weight in the filled states can be too high.", "These states are calculated without spin–orbit coupling, which would split Ba 5p, In 5p and Te 5p.", "The remaining notes are on the crystal's structure and ground state.", "Without a U, the gap in r²SCAN+rVV10 of a compound with moments on an open d shell can be several times too narrow.", "r²SCAN+rVV10 can choose the wrong magnetic order, or give one to a crystal that really has none."], "caution": "The crystal's structure or ground state is in some doubt; see the notes after the results.", "structure": {"cell": {"a": 4.477, "b": 19.863, "c": 13.981}, "sites": [["Ba", "4a", 0, 0.1221, 0], ["Ba", "4a", 0, 0.1357, 0.3817], ["In", "4a", 0, 0.443, 0.253], ["Ti", "4a", 0, 0.2125, 0.6702], ["Te", "4a", 0, 0.0557, 0.6341], ["Te", "4a", 0, 0.2921, 0.0429], ["Te", "4a", 0, 0.3059, 0.3126], ["Te", "4a", 0, 0.3494, 0.6875], ["Te", "4a", 0, 0.4949, 0.9262]], "relaxed_in": "r²SCAN+rVV10", "starting_structure": "a calculated one from the Alexandria database"}, "values": {"filled_shells": {"Ba 5p": {"electrons_per_atom": 6.0, "centre_eV": -13.49, "lower_mark_eV": -13.7, "upper_mark_eV": -12.9}, "In 5s": {"electrons_per_atom": 1.1, "centre_eV": -6.56, "lower_mark_eV": -11.6, "upper_mark_eV": -3.9}, "In 5p": {"electrons_per_atom": 1.8, "centre_eV": null, "lower_mark_eV": null, "upper_mark_eV": -1.9}, "Ti 3d": {"electrons_per_atom": 2.7, "centre_eV": -1.48, "lower_mark_eV": -4.0, "upper_mark_eV": -0.1}, "Te 5s": {"electrons_per_atom": 1.8, "centre_eV": -10.74, "lower_mark_eV": -11.9, "upper_mark_eV": -9.0}, "Te 5p": {"electrons_per_atom": 4.9, "centre_eV": -2.28, "lower_mark_eV": -4.1, "upper_mark_eV": -1.0}}, "shares_within_0.3_eV_of_the_valence_band_top_percent": {"Ti 3d": 80, "Te 5p": 15, "Ba 5d": 2, "the rest": 3}, "shares_within_0.3_eV_of_the_conduction_band_bottom_percent": {"Ti 3d": 75, "Te 5p": 13, "Ba 5d": 4, "In 5s": 3, "Te 5s": 1, "In 5p": 1, "the rest": 3}, "shares_of_the_highest_filled_state_percent": {"Ti 3d": 79, "Te 5p": 17, "Ba 5d": 2, "the rest": 2}, "shares_of_the_lowest_empty_state_percent": {"In 5s": 34, "Te 5p": 31, "Ba 5d": 10, "Te 5s": 8, "Ti 3d": 7, "In 5p": 5, "the rest": 5}}, "ground_state": {"method": "r²SCAN+rVV10", "program": "our DFT code", "energy_above_hull_meV_per_atom": 38, "magnetic_order": "antiferromagnetic", "kind_of_order_is_decided_in_this_method": false}, "notes_on_the_results": {"notes": ["Part of In 5p lies far down, among the s bands, which pull its lower mark down to −11.3 eV, and can pull its centre too, which comes out at −5.15 eV, so neither is given as a value.", "The highest energy at which Ba 5p holds most of the states is −13.24 eV, and the next band begins 1.10 eV above that.", "The remaining notes are on the crystal's structure and ground state.", "The magnetic order is undecided, since the lowest states are too close to rank with confidence."]}, "run_times": {"this_property": ["Our DFT code, r²SCAN+rVV10 single point with density of states, 2 runs (36 atoms, 63 k-points, 156-point k-mesh for the density of states, spin-polarised): 15 min each on 16 vCPUs (AMD EPYC).", "Of these, the runs added for the analysis of the shells (methods run: r²SCAN+rVV10) used 3.9 vCPU-hours.", "Of these, the runs added for the analysis of the band edges (methods run: r²SCAN+rVV10) used 3.9 vCPU-hours.", "A calculation may also rest on runs that weren't added for it."]}}